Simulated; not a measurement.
{"formula": "PtAg2Au2", "space_group": "P-1", "property": "band gap", "method": {"name": "HSE06, without phonons or spin–orbit coupling", "program": "dft", "known_error": "In our tests HSE06 closed several narrow gaps, of up to 0.3 eV, and an optical one of 0.75 eV. A zero can also be false where the real crystal has a lower symmetry."}, "values": {"band_gap_eV": 0.0, "band_gap_with_spin_orbit_eV": null}, "structure": {"cell": {"a": 5, "b": 5.534, "c": 6.851, "alpha": 105.25, "beta": 110.86, "gamma": 91.19}, "sites": [["Pt", "2i", 0.0104, 0.443, 0.1874], ["Ag", "2i", 0.387, 0.3481, 0.6014], ["Ag", "2i", 0.4141, 0.2484, 0.9979], ["Au", "2i", 0.183, 0.9489, 0.2023], ["Au", "2i", 0.2053, 0.8302, 0.5921]], "relaxed_in": "r²SCAN", "starting_structure": "a calculated one from the Alexandria database"}, "ground_state": {"method": "r²SCAN", "program": "dft", "energy_above_hull_meV_per_atom": 35, "band_gap_eV": 0.0, "band_gap_with_spin_orbit_eV": 0.0, "magnetic_order": "none"}, "notes_on_the_results": {"notes": ["HSE06 with spin–orbit coupling wasn't run, since so plain a metal would have no gap with it either."]}, "run_times": {"this_property": ["HSE06 single point with band energies (10 atoms, 96 k-points, bands at 12 k-points): 31 s on 16 vCPUs (AMD EPYC)."]}}